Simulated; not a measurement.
{"formula": "La6PtBi2", "space_group": "P-62m", "property": "magnetic moments under pressure", "method": {"name": "r²SCAN+rVV10, from cells of slightly less and more volume with the shape and atoms relaxed, at 0 K", "program": "dft", "known_error": "In our tests of r²SCAN on three strongly magnetic metals, the net moment's fall with pressure was within 12% of the measured one in two of them, but three times too small in YFe₂, and in 29 crystals whose d ln m/d ln V was 1 or more, another meta-GGA found no magnetic order in half, and typically differed by a factor of two in the rest."}, "notes": ["The values leave out spin–orbit coupling.", "The remaining notes are on the crystal's structure and ground state.", "r²SCAN+rVV10 can give a metal moments that are too large, or that the real one lacks, and can choose the wrong order."], "caution": "The crystal's structure or ground state is in some doubt; see the notes after the results.", "values": {"log_moment_slope_with_log_volume": 2.6, "hydrostatic_bulk_modulus_GPa": 48.1}, "structure": {"cell": {"a": 8.876, "c": 4.258}, "sites": [["La", "3f", 0.4085, 0, 0], ["La", "3g", 0.7595, 0, 0.5], ["Pt", "1a", 0, 0, 0], ["Bi", "2d", "1/3", "2/3", 0.5]], "relaxed_in": "r²SCAN+rVV10", "starting_structure": "a calculated one from the Alexandria database"}, "ground_state": {"method": "r²SCAN+rVV10", "program": "dft", "energy_above_hull_meV_per_atom": 35, "magnetic_order": "ferrimagnetic", "kind_of_order_is_decided_in_this_method": false}, "notes_on_the_results": {"notes": ["With 2% less and more volume (steps of 0.02 in ln V), and the shape and atoms relaxed, in the same magnetic order, the pressure changes by +0.99 and −0.93 GPa, which is a bulk modulus of 48.1 GPa. Each 1% of volume changes a by 0.29% and c by 0.43%.", "The integral of the spin density's size, which is 0.36 μB per atom, changes by −5.53% when squeezed and by +4.87% when stretched, so d ln m/d ln V is 2.60. The net moment changes by −0.084 and +0.089 μB per formula unit.", "The remaining notes are on the crystal's structure and ground state.", "The magnetic order is undecided, since the lowest states are too close to rank with confidence.", "In its magnetic order, a distortion shifts atoms by up to 0.03 Å, which is averaged out in the structure that is given."]}, "run_times": {"this_property": ["r²SCAN+rVV10 relaxation in a fixed cell, 6 runs (9 atoms, 288 k-points, spin-polarised): from 88 s (2 steps) to 3.2 min (4 steps) on 16 vCPUs (AMD EPYC), summing to 13 min."]}}